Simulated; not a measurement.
{"formula": "K2Pa2NpSe6", "space_group": "C2/m", "property": "Bader charges", "method": {"name": "r²SCAN+rVV10, with Bader's analysis of the density", "program": "our DFT code", "known_error": "In our tests on over 100 crystals, our DFT code's and VASP's mean charges of an element differed by 0.01 e in the median, and by about 0.3 e at most, in perchlorates, where our DFT code's match a calculation with all the electrons."}, "notes": ["A Bader charge is not an oxidation state: in a salt it's usually smaller, and in an alloy it also counts how the atoms share the space.", "Our own script averages the atoms' charges, and gives any maximum of the density on a bond between two like atoms of a non-metal or metalloid to those atoms.", "The values leave out spin–orbit coupling.", "The remaining notes are on the crystal's structure and ground state.", "Few compounds of Pa have been made, so a missing competing phase is likelier than usual.", "A partly filled 5f shell has several states in r²SCAN, and a calculation can end in one that is up to 0.1 eV per atom above the lowest, with another gap and another ranking of the magnetic orders.", "The ground state's moments on protactinium and neptunium are the spins alone, without the orbital moments that spin–orbit coupling brings. The real moments on protactinium and neptunium, and their order, may be quite different, or they may vanish.", "r²SCAN puts the filled 5f levels of protactinium and neptunium too high and the empty ones too low, so the real gap may be much wider than r²SCAN's.", "With spin–orbit coupling a gap in r²SCAN+rVV10 is usually too narrow, so it needn't be nearer the real one than the gap without.", "r²SCAN+rVV10 can choose the wrong magnetic order, or give one to a crystal that really has none."], "caution": "The crystal's structure or ground state is in some doubt; see the notes after the results.", "structure": {"cell": {"a": 7.365, "b": 12.64, "c": 8.03, "beta": 107.21}, "sites": [["K", "4g", 0, 0.167, 0], ["Pa", "4h", 0, 0.3387, 0.5], ["Np", "2c", 0, 0, 0.5], ["Se", "4i", 0.2632, 0, 0.2868], ["Se", "8j", 0.2351, 0.1708, 0.7058]], "relaxed_in": "r²SCAN+rVV10", "starting_structure": "a calculated one from the Alexandria database"}, "values": {"mean_charges_e": {"K": 0.81, "Pa": 2.0, "Np": 1.8, "Se": -1.24}, "mean_basin_volumes_Å3": {"K": 22.2, "Pa": 22.4, "Np": 22.3, "Se": 39.4}}, "ground_state": {"method": "r²SCAN+rVV10", "program": "our DFT code", "energy_above_hull_meV_per_atom": 53, "magnetic_order": "antiferromagnetic", "kind_of_order_is_decided_in_this_method": false}, "notes_on_the_results": {"notes": ["The basins leave out 3% of the cell, where the density is under 0.001 electrons per bohr³.", "The remaining notes are on the crystal's structure and ground state.", "The magnetic order is undecided, since the lowest states are too close to rank with confidence."]}, "run_times": {"this_property": ["Our DFT code, r²SCAN+rVV10 single point with Bader charges (22 atoms, 54 k-points, spin-polarised): 12 min on 16 vCPUs (Intel Xeon)."]}}